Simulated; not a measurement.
{"formula": "Hf2MoCu", "space_group": "Fm-3m", "property": "orbital make-up of the electronic states", "method": {"name": "r²SCAN, with Löwdin's projections of the states", "program": "our DFT code", "known_error": "In our tests on 61 crystals, our DFT code and VASP agreed within 0.05 eV on a centre and 1 point on a share nine times in ten, but another choice of orbitals often changes a share by 10 to 60% of itself, and typically moves a centre by 0.1 eV, or by 0.3 for an early metal's d and 0.7 for a metal's p."}, "notes": ["Our DFT code projects the states on free atoms' orbitals, made orthogonal by Löwdin's method, and our own script averages over energy, so counts and shares are approximate.", "A shell's centre is the mean energy of the middle 80% of its filled states, over all its element's atoms, and its marks are the means around their 10% and 90% points. Its count includes its share of the bonds, so a formally empty shell has one too.", "Energies are from the Fermi level, and states are counted down to −12 eV, or −17 for Hf 5d and Mo 4d. A shell may have gaps between its marks, so its centre is a mean and needn't be a level. Weight in a distant band can pull a mark far out, and the centre too.", "Densities of states are of both spins, and are converged to about 5%, except beside narrow peaks and in dips. Those at the Fermi level are averaged over about 0.1 eV, so beside a steep edge they take in its tail.", "The rest of the states lies in shells that aren't named, such as most elements' outer s, or in no orbital, as between the atoms. Most metals' empty p shells aren't projected on, so their neighbours' counts and shares take in part of that weight.", "These states are calculated without spin–orbit coupling, which would split Hf 5d."], "values": {"filled_shells": {"Hf 5d": {"electrons_per_atom": 3.0, "centre_eV": -2.15, "lower_mark_eV": -4.3, "upper_mark_eV": -0.6}, "Mo 4d": {"electrons_per_atom": 5.6, "centre_eV": -1.61, "lower_mark_eV": -3.8, "upper_mark_eV": -0.7}, "Cu 3d": {"electrons_per_atom": 9.6, "centre_eV": -3.57, "lower_mark_eV": -4.1, "upper_mark_eV": -2.4}}, "states_at_the_fermi_level_per_eV_per_atom": 0.64, "mean_states_per_eV_per_atom_in_ranges_from_the_fermi_level": {"−1.5 to 0 eV": 1.2, "−0.3 to 0 eV": 0.5, "0 to 0.3 eV": 0.84, "0 to 1.5 eV": 0.52}, "shares_at_the_fermi_level_percent": {"Hf 5d": 52, "Mo 4d": 22, "Cu 3d": 6, "the rest": 20}, "states_at_the_fermi_level_per_eV_per_atom_of_its_element": {"Hf 5d": 0.67, "Mo 4d": 0.55, "Cu 3d": 0.16}}, "structure": {"cell": {"a": 6.531}, "sites": [["Hf", "8c", 0.25, 0.25, 0.25], ["Mo", "4a", 0, 0, 0], ["Cu", "4b", 0.5, 0.5, 0.5]], "relaxed_in": "r²SCAN", "starting_structure": "a calculated one from the Alexandria database"}, "ground_state": {"method": "r²SCAN", "program": "our DFT code", "energy_above_hull_meV_per_atom": 70, "magnetic_order": "none"}, "notes_on_the_results": {"notes": ["Within 1.5 eV of the Fermi level the density of states, per eV and atom and averaged over about 0.1 eV, is highest (2.78) at −1.30 eV. It stays above half of that from −1.58 to −1.07 eV, which reaches beyond those 1.5 eV. Within 1.5 eV of the Fermi level it is lowest (0.13) at +1.35 eV."]}, "run_times": {"this_property": ["Our DFT code, r²SCAN single point with density of states (4 atoms, 10×10×10 k-mesh, 17×17×17 k-mesh for the density of states): 27 s on 4 vCPUs (Intel Xeon)."]}}